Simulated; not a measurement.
{"formula": "Ti4Mn3Co", "space_group": "P4/mmm", "property": "plasma frequency and Fermi velocity", "method": {"name": "r²SCAN", "program": "The DFT code and BoltzTraP2 26.3.1", "known_error": "In our tests on 28 metals, its plasma frequencies missed the measured ones by 13% in the median and were mostly too high, most of all in the magnets Fe and FeSn, at 1.7 and 2.6 times the measured."}, "notes": ["BoltzTraP2 interpolated the bands from 198 irreducible k-points. The sums over the Fermi surface are at 300 K, without spin–orbit coupling. The plasma frequency is Drude's, unscreened. All electrons are taken to have one mean free path λ, which isn't calculated. Correlations that make electrons heavier are left out.", "These are the figures of the magnetic order that is given, and can change much with that order.", "The remaining notes are on the crystal's structure and ground state.", "r²SCAN puts the magnetic metals Cr, Fe and Co too low in energy beside many of their compounds, so one that has been made can seem unstable, most of all where that element is among its competing phases.", "r²SCAN can give a metal moments that are too large, or that the real one lacks, and can choose the wrong order."], "structure": {"cell": {"a": 2.993, "c": 11.993}, "sites": [["Ti", "2g", 0, 0, 0.1345], ["Ti", "2g", 0, 0, 0.3752], ["Mn", "1c", 0.5, 0.5, 0], ["Mn", "2h", 0.5, 0.5, 0.2541], ["Co", "1d", 0.5, 0.5, 0.5]], "relaxed_in": "r²SCAN", "starting_structure": "a guess, made by putting other elements into a known structure and scaling its cell"}, "values": {"plasma_frequency_eV": 3.66, "rms_fermi_velocity_1e5_m_per_s": 3.25, "resistivity_times_mean_free_path_1e-16_ohm_m2": 13.1, "lowest_plasma_frequency_eV": 2.69, "highest_plasma_frequency_eV": 4.06, "resistivity_times_mean_free_path_along_best_axis_1e-16_ohm_m2": 10.3, "resistivity_times_mean_free_path_along_worst_axis_1e-16_ohm_m2": 28.6, "spin_polarisation_of_current_percent": -34}, "ground_state": {"method": "r²SCAN", "program": "dft", "energy_above_hull_meV_per_atom": 4, "magnetic_order": "ferrimagnetic"}, "notes_on_the_results": {"notes": ["The plasma frequency is 4.06 eV in the ab plane and 2.69 along c, with a root mean square of 3.66.", "The resistivity times λ is 10.3 × 10⁻¹⁶ Ω m² in the ab plane and 28.6 along c, with a harmonic mean of 13.1.", "The mean plasma frequency is 2.10 eV for the majority spin and 3.00 eV for the minority spin, which add in squares. In these sums the two spins have 0.12 and 0.53 states per eV and atom, with root-mean-square velocities of 4.37 and 2.95 × 10⁵ m/s. With one relaxation time, the current's spin polarisation is 34%, in favour of the minority spin."]}, "run_times": {"this_property": ["r²SCAN single point with band energies, 3 runs (8 atoms, 864 k-points, spin-polarised): from 15 s (bands at 198 k-points) to 42 s (bands at 320 k-points) on 16 vCPUs, summing to 75 s.", "BoltzTraP2, band interpolation and Boltzmann transport, 2 runs (8 atoms): 9 s (15 bands, 84 irreducible k-points) and 9 s (18 bands, 198 irreducible k-points) on 4 vCPUs (AMD EPYC).", "Together these used 21 vCPU-minutes."]}}